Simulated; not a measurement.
{"formula": "Sc6RuBi2", "space_group": "P-62m", "property": "magnetic ground state among collinear orders", "method": {"name": "r²SCAN", "program": "dft", "known_error": "On metals with no moment on V to Ni or in an f shell in our tests, it told rightly whether a magnet has a net moment or is an antiferromagnet in 4 of 7, gave moments to 7 of 18 that have no magnetic order, and made weak magnets' moments several times too large. Its competing phases and elements may have used any of our builds. Put on one zero, their energies agreed within 0.13 meV per atom in nine of ten, but about one magnetic run in fifty ended in another state."}, "notes": ["The moments are spins alone, and a site's is that within a sphere whose radius is about 0.4 of its atom's shortest bond.", "A label such as Sc1 counts that element's sites, in the structure's order.", "The values with spin–orbit coupling rest on a further run, with no atom moved and the spins started along c. All the others leave it out.", "The polarisation is averaged over about 0.1 eV."], "caution": "Some of these results are doubtful; see the notes after them.", "values": {"magnetic_order": "ferrimagnetic", "kind_of_order_is_decided_in_this_method": false, "net_moment_μB_per_formula_unit": 0.67, "magnetisation_T": 0.037, "site_moments_μB": {"Sc1": [0.19, -0.15], "Sc2": [0.08, 0.01], "Ru": 0.07}, "spin_polarisation_at_fermi_level_percent": 28, "with_spin_orbit": {"sizes_of_spin_moments_μB": {"Sc": {"from": 0.01, "to": 0.18}}, "net_spin_moment_μB_per_formula_unit": 0.66}, "without_it_on_the_same_k_points": {"sizes_of_spin_moments_μB": {"Sc": {"from": 0.01, "to": 0.18}}, "net_spin_moment_μB_per_formula_unit": 0.66}, "list_of_orders": [{"order": "the ground state's order (spins opposed in 2/3 of the Sc1–Sc1 pairs at 4.18 Å)", "energy_meV_per_magnetic_atom": -5.2}, {"order": "parallel spins (0.1 μB on Sc)", "energy_meV_per_magnetic_atom": 0}, {"order": "no moments", "energy_meV_per_magnetic_atom": 0.8}]}, "structure": {"cell": {"a": 7.77, "c": 3.992}, "sites": [["Sc", "3f", 0.3858, 0, 0], ["Sc", "3g", 0.7682, 0, 0.5], ["Ru", "1a", 0, 0, 0], ["Bi", "2d", "1/3", "2/3", 0.5]], "relaxed_in": "r²SCAN", "starting_structure": "a calculated one from the Open Quantum Materials Database"}, "ground_state": {"method": "r²SCAN", "program": "dft", "energy_above_hull_meV_per_atom": 3}, "notes_on_the_results": {"notes": ["By their coarse meshes of k-points, the list's energies can be several meV off.", "The magnetic order is undecided, since the lowest states are too close to rank with confidence. One of them has opposed spins and no net moment, and the values are for another. Spins are parallel out to 3.99 Å, and opposed in 2/3 of the Sc1–Sc1 pairs at 4.18 Å and in 2/3 at 5.19 Å. DFT often gives a metal weak moments that the real one lacks, so this one's may not be real.", "This is the lowest state found from 11 collinear starts. The list's distances and energies, per magnetic atom, are from rougher runs with fewer k-points, on the structure relaxed from parallel spins. With the full k-points, and relaxed only where that promised a gain, the lowest of them no longer lies lower. The atoms that count as magnetic here are half of the Sc."]}}